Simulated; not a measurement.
{"step": "P2* → 2 P*", "face": "γ-TiAl(110)", "about": "Part of a survey of atoms and small clusters of C, B, Si and P, some with N or O, which a precursor or co-reactant might leave in the thermal atomic layer deposition of TiAl on itself. The slab was cut from the crystal at rev-vdW-DF2's lattice (a = 2.808, c = 4.064 Å), and is 8.4 Å thick, with its lowest 57% of atoms held and Al outermost. Its indices are those of the usual four-atom cell, whose a is √2 times that one. In rev-vdW-DF2 it had the lowest surface energy, by only 1 to 3%, of 8 endings of 5 low-index faces that aren't polar, each in its smallest cell, at chemical potentials midway between those of the film's equilibria with its two neighbouring solids. In rev-vdW-DF2's tests of this slab with Cl, CO and an adatom, a finer k-mesh than the energies' moved an energy of adsorption by up to 0.02 eV (1.3%), a wider cell (where the site was the same) by 0.02 eV (1.4%), and more held layers by 0.09 eV (6.0%), where the percentages are of those energies' mean size. The film is taken to be this form of the crystal, though it may grow in another, or be amorphous. The clean slab has no moment in rev-vdW-DF2, but r²SCAN+rVV10 has a magnetic state that is 5 meV an atom lower, which isn't used.", "method": "Plane-wave PAW DFT in our DFT code. rev-vdW-DF2 made the structures and vibrations, from starts that learned potentials proposed, and r²SCAN+rVV10, optB88-vdW and RPBE are single points on those structures. optB88-vdW is close kin to rev-vdW-DF2, so their agreement shows little, and RPBE has no dispersion, so it binds large fragments too weakly. A star marks what is adsorbed. Each fragment is alone in its cell on a clean face, where a film that grows is crowded and rough. Energies are electronic, with no zero-point energy unless they say so. The slab is Al48Ti36, with its lowest 48 atoms held, in a cell of 1.37 nm² by 22.5 Å, with a dipole correction. Its k-mesh is 2×2 shifted for structures and 3×3 for energies, which are extrapolated from a Gaussian smearing of 0.2 eV. Each energy had a search for lower electronic states. rev-vdW-DF2's also tested for a magnet, and the other methods have spin only where it found one. Wavenumbers are with the slab held still, so by the reduced mass the stretch of a bond to one of its atoms is too low, by up to about half where that atom is much the lighter. Reactants and products are each at their lowest found, and apart, from runs that aren't among those timed here. Atoms count as bonded within 1.22 times the sum of their covalent radii plus 0.1 Å, and hollows of different stacking aren't told apart.", "search": "The learned potential PET-MAD began 18 scans and 40 guesses with the bonds half made, and refined the lowest, which it also tried at 24 other places. Another learned potential climbed from 32 copies of the lowest tops. DFT tried 3 of the lowest paths, and a lower one may exist. Moves between sites and conformers are taken to be faster than the step. One calculator jumped between all these structures, which is the likely cause of any warning on its trajectory's energy.", "known_errors": ["Against 15 barriers of small molecules on Ru, Rh, Ir and NiAl, derived from measurements (three are those of functionals that match molecular beams, one of them RPBE), the mean absolute error was 0.41 eV (46% of the mean size) in rev-vdW-DF2, 0.50 (55%) in r²SCAN+rVV10, 0.35 (39%) in optB88-vdW and 0.16 (18%) in RPBE. On average rev-vdW-DF2 put the 7 from the gas 0.56 eV (77%) too low, the 5 splittings on the surface 0.29 eV (31%) too low and the 3 recombinations 0.28 eV (22%) too high. In rev-vdW-DF2, 29 differences between them of over 0.2 eV (0.87 on average) were 58% off, and 86% had the right sign. So rev-vdW-DF2 missed our pass mark (0.2 eV and 25%, with differences under 50% off and 85% right in sign). RPBE met it. Trends between faces are barely tested. No measured case had a halogen, a precursor or a large ligand, or was on Mo or a silicide.", "No measured case had B, Si, P, a bare cluster or a C–C scission, and the error in an energy of formation grows with each atom.", "A random 162 steps were searched again on PET-MAD alone, about three times as hard and from another seed. In rev-vdW-DF2 its top was over 0.1 eV lower (about 14% of a typical barrier) in 24, and that much higher in 11. Only 10 of the lower ones were converged saddles that lead to the products, and those were at most 0.5 eV lower.", "As a test of the program alone, VASP made r²SCAN+rVV10 single points on the same structures for 1099 steps of smaller fragments without spin. Its barriers differed from our DFT code's by a mean 0.004 eV (0.6% of their mean size), and by at most 0.03."], "outcome": "The top is a saddle that was converged on DFT's forces, with a negative curvature along its mode. DFT relaxations from its two sides gave the structures before and after it. Those could stop at 0.05 eV/Å, so either may be a shelf and no true minimum.", "top_above_the_reactants_eV": {"rev-vdW-DF2": 0.5, "r²SCAN+rVV10": 0.51, "optB88-vdW": 0.48, "RPBE": 0.51, "range": "0.03 eV, 6% of their mean size (0.03 eV without RPBE)"}, "reaction_energy_eV": {"rev-vdW-DF2": 0.13, "r²SCAN+rVV10": 0.11, "optB88-vdW": 0.12, "RPBE": 0.16, "range": "0.05 eV, 38% of their mean size (0.02 eV without RPBE)", "signs": "agree"}, "rates": {"about": "By transition-state theory, at kT/h over the highest in free energy of the top and the two sides, with no tunnelling, diffusion or count of equivalent paths. Where two fragments meet, a constant is per site, and is to be multiplied by both coverages. The adsorbate's atoms vibrate harmonically on a rigid slab, with imaginary modes and those under 50 cm⁻¹ raised to that, which understates the entropy of what is loosely bound.", "°C": [200, 300, 400], "forward": {"rev-vdW-DF2_zero_point_change_to_the_top_eV": -0.02, "rev-vdW-DF2_prefactor_over_the_top_at_300_°C_per_s": "1.1e+13", "log10_rate_constant_per_s": {"rev-vdW-DF2": [7.9, 8.8, 9.5], "r²SCAN+rVV10": [7.8, 8.8, 9.4], "optB88-vdW": [8.1, 9.0, 9.6], "RPBE": [7.8, 8.8, 9.4], "range": [0.3, 0.2, 0.2], "range_without_RPBE": [0.3, 0.2, 0.2]}}, "backward": {"rev-vdW-DF2_zero_point_change_to_the_top_eV": -0.01, "rev-vdW-DF2_prefactor_over_the_top_at_300_°C_per_s": "3.4e+12", "log10_rate_constant_per_s": {"rev-vdW-DF2": [8.7, 9.4, 9.9], "r²SCAN+rVV10": [8.5, 9.2, 9.7], "optB88-vdW": [8.8, 9.5, 9.9], "RPBE": [9.0, 9.6, 10.1], "range": [0.5, 0.4, 0.4], "range_without_RPBE": [0.3, 0.3, 0.2]}}}, "in_rev-vdW-DF2": {"apart": {"P2*": "P to 2 Al and 2 Ti (×2)", "P*": "P to 2 Al and 2 Ti"}, "along_the_path": {"before": {"eV_against_the_top_on_the_structures_mesh": -0.52, "parting_P1–P2_Å": 2.3, "bonded": "P to 2 Al and 2 Ti (×2)"}, "top": {"eV_against_the_top_on_the_structures_mesh": 0.0, "parting_P1–P2_Å": 3.96, "bonded": "P to 2 Al and 2 Ti; P to 4 Al and 1 Ti"}, "after": {"eV_against_the_top_on_the_structures_mesh": -0.43, "parting_P1–P2_Å": 5.13, "bonded": "P to 2 Al and 2 Ti (×2)"}}, "at_the_top": {"bonds_to_the_slab_Å": {"P1–Al(s)": [2.35, 2.35], "P1–Ti(s)": [2.53, 2.63], "P2–Ti(s)": [2.35], "P2–Al(s)": [2.63, 2.64, 2.73, 2.74]}, "bader_charge_e": -3.18, "bader_charges_e": {"P1": -1.72, "P2": -1.47}, "work_function_eV": {"clean": 4.29, "with_it": 4.46}, "d_band_centre_of_the_bonded_atoms_when_clean_eV": 1.13, "largest_move_of_a_slab_atom_Å": 0.22, "wavenumbers_cm-1": "99i 100 108 244 303 319", "structure_Å": "P1 0.00 0.00 0.86; P2 0.01 -3.96 0.90; Ti(s) 0.00 -1.26 -1.33; Ti(s) 0.00 1.52 -1.28; Al(s) -2.22 0.17 0.11; Al(s) 2.22 0.16 0.11; Ti(s) 0.00 -4.04 -1.45; Al(s) -2.15 -2.69 0.04; Al(s) 2.16 -2.71 0.04; Al(s) 2.13 -5.45 0.02; Al(s) -2.12 -5.44 0.03"}}, "run_times": ["a search for a fragment's poses with the learned potential PET-MAD (86 atoms): 305 s on 16 vCPUs (Intel Xeon).", "a search for a step's saddles with the learned potential PET-MAD (86 atoms): 532 s on 16 vCPUs (AMD EPYC).", "rev-vdW-DF2 search for a saddle and its ends in our DFT code, with the learned potential PET-MAD choosing the steps, 2 runs (86 atoms): 446 to 1,398 s each on 16 vCPUs (AMD EPYC, Intel Xeon).", "rev-vdW-DF2 relaxation of a slab in our DFT code (84 atoms): 24 s on 16 vCPUs (AMD EPYC).", "rev-vdW-DF2 single point on a slab in our DFT code, with a search for lower electronic states, 3 runs (84 to 86 atoms): 16 to 746 s each on 16 vCPUs (AMD EPYC, Intel Xeon).", "r²SCAN+rVV10 single point on a slab in our DFT code, with a search for lower electronic states, 2 runs (84 to 86 atoms): 80 to 163 s each on 16 vCPUs (AMD EPYC).", "optB88-vdW single point on a slab in our DFT code, with a search for lower electronic states, 2 runs (84 to 86 atoms): 35 to 45 s each on 16 vCPUs (AMD EPYC).", "RPBE single point on a slab in our DFT code, with a search for lower electronic states, 2 runs (84 to 86 atoms): 23 to 35 s each on 16 vCPUs (AMD EPYC).", "searches for saddles and their ends with a learned potential, and not DFT (86 atoms): 18 s on one shared H100.", "rev-vdW-DF2 force constants of an adsorbate by finite differences in our DFT code (86 atoms): 321 s on 16 vCPUs (Intel Xeon)."]}